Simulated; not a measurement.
{"formula": "CuAg2Au2Zn", "space_group": "Pmc2_1", "property": "optical response and colour of a metal", "method": {"name": "r²SCAN", "program": "dft", "known_error": "In our tests on 21 metals, its reflectance near 633 nm missed the measured one by 4 percentage points in the median, but by 19 to 28 in copper, TiN and AuAl₂, and in an earlier test by 38 in VN."}, "notes": ["The spectrum is that of independent particles, without local fields or spin–orbit coupling. The free electrons' damping isn't calculated, but taken as 0.1 eV. The transitions between bands are smeared by 0.1 eV, and their lifetimes, which would smooth peaks and dips, are left out.", "A reflectance is a flat surface's at normal incidence, and the colour is that of its mirror reflection in daylight. They and ε are means over polarisations. The film is free-standing and has that mean ε, and the sunlight is AM1.5G. The sphere is far smaller than the wavelength, and a value for a range is a mean over photon energy.", "r²SCAN puts the filled d bands of Ag and Au too high, so any transitions from them begin too low, in a true metal by some tenths of an eV.", "The lowest plasmon is taken as the first energy at which ε₁ rises through zero with an ε₂ under 2, or under 5 if that zero is sharp."], "structure": {"cell": {"a": 3.927, "b": 8.563, "c": 5.659}, "sites": [["Cu", "2a", 0, -0.0012, 0], ["Ag", "2a", 0, 0.323, 0.4843], ["Ag", "2b", 0.5, 0.4989, 0.7344], ["Au", "2a", 0, 0.3143, 0.9826], ["Au", "2b", 0.5, 0.1362, 0.2515], ["Zn", "2b", 0.5, 0.1665, 0.7464]], "relaxed_in": "r²SCAN", "starting_structure": "a calculated one from the Alexandria database"}, "values": {"unscreened_plasma_energy_of_free_electrons_eV": 6.43, "least_unscreened_plasma_energy_over_polarisations_eV": 6.32, "polarisation_of_plasmon_and_onset": "none, as they are those of the mean ε", "lowest_plasmon_eV": null, "interband_onset_eV": null, "reflectance_percent": {"450 nm": 56, "550 nm": 77, "633 nm": 87, "650 nm": 88}, "permittivity_at_633_nm": {"ε1": -17, "ε2": 5.3}, "interband_ε2": {"0.5 eV": 159, "0.75 eV": 89, "1 eV": 34, "1.25 eV": 16, "1.5 eV": 9.2, "2 eV": 4.8, "3 eV": 6.1, "5 eV": 4.4}, "plasmonic_quality_−ε1/ε2_at_633_nm": 3.1, "colour_CIELAB": {"L*": 91, "a*": 1, "b*": 17, "C*": 17}, "sunlight_absorbed_by_an_opaque_piece_percent": 18, "daylight_through_a_10_nm_film_percent": 45, "width_of_hyperbolic_range_eV": 0.0, "absorption_of_a_small_sphere_in_water_um2_per_um3": {"400 to 700 nm": 28, "700 to 1350 nm": 1.2}, "mean_interband_ε2_from_800_to_2500_nm": 55}, "ground_state": {"method": "r²SCAN", "program": "dft", "energy_above_hull_meV_per_atom": 20, "magnetic_order": "none"}, "notes_on_the_results": {"notes": ["The free electrons' plasma energy is 6.43 eV (6.5 along a, 6.3 along b and 6.5 along c). The mean ε₁ first rises through zero at 7.22 eV, but with an ε₂ of 2.9 that is too damped to count as a plasmon. With such a loss a zero counts only if its width is under a fifth of its energy, and this one's width is more than that energy. The mean ε has no plasmon up to 22 eV.", "Up to 8 eV, the mean ε₂ of the transitions between bands has a local peak of 6.8 at 3.3 eV. It is already over 1 at 0.3 eV, the lowest energy that is looked at, so no onset is given.", "At 633 nm, depending on the polarisation, it reflects 87% along a, 88% along b and 86% along c, a contrast of 2 points.", "The absorption of a small sphere of it in water has no strong, clear peak between 0.5 and 5 eV, but rises to 97 μm² per μm³ by 5 eV. The sphere's plasmon needs ε₁ near −3.5 and a small ε₂.", "From 7.03 eV to 7.29 eV, ε₁ is negative for one polarisation and positive for another. But to count as hyperbolic it has to be larger in size than ε₂ in both, and no such range is 0.05 eV wide. Within that stretch it comes nearest at 7.18 eV, where ε is 0.08 + 2.8i along a, −0.06 + 2.9i along b and −0.09 + 2.9i along c."]}, "run_times": {"this_property": ["r²SCAN single point with independent-particle optics (12 atoms, 320 k-points, 160-point k-mesh for the optics, 167 bands, k·p interpolation between the k-points): 2.9 min on 4 vCPUs (AMD EPYC)."]}}